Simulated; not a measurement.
{"formula": "LiCdSb", "space_group": "F-43m", "property": "refractive index and optical absorption", "method": {"name": "r²SCAN+rVV10 by independent particles, moved to HSE06's gap, without excitons, local fields, phonons or spin–orbit coupling", "program": "dft", "known_error": "In our tests on 54 crystals with direct gaps over 1.2 eV, it missed the refractive index measured below the gap by 3% on average, while Abbe numbers were about a quarter too high, and absorption near the edge was often only half the measured."}, "notes": ["The onsets share the error of HSE06's gap. In our tests on 150 semiconductors to which it gave 1 to 4 eV, HSE06 missed the measured gap by 0.3 eV on average, and was up to about 1 eV too narrow in ionic ones.", "The remaining notes are on the crystal's structure and ground state.", "Without spin–orbit coupling, a narrow gap in r²SCAN+rVV10 of a compound of Sb, Te, Hg or Tl can be too wide as well as too narrow.", "With spin–orbit coupling a gap in r²SCAN+rVV10 is usually too narrow, so it needn't be nearer the real one than the gap without."], "caution": "Some of these results are doubtful; see the notes after them.", "structure": {"cell": {"a": 6.648}, "sites": [["Li", "4a", 0, 0, 0], ["Cd", "4b", 0.5, 0.5, 0.5], ["Sb", "4c", 0.25, 0.25, 0.25]], "relaxed_in": "r²SCAN+rVV10", "starting_structure": "a calculated one from the Open Quantum Materials Database"}, "values": {"refractive_index_at_long_wavelengths": 3.42, "electronic_permittivity": 11.7, "refractive_index_at_589_nm": 4.26, "abbe_number": null, "onset_of_direct_absorption_at_1_per_μm_eV": 1.11, "onset_above_band_gap_eV": 0.06, "onset_of_direct_absorption_at_10_per_μm_eV": 1.94, "direct_absorption_at_589_nm_per_μm": 15, "efficiency_of_an_ideal_solar_cell_0.5_μm_thick_by_direct_absorption_percent": 29.7}, "ground_state": {"method": "r²SCAN+rVV10", "program": "dft", "energy_above_hull_meV_per_atom": 0, "magnetic_order": "none"}, "notes_on_the_results": {"notes": ["Every transition is moved up by 0.24 eV, which makes the least direct gap 1.05 eV, as in HSE06. That is also its band gap.", "The transition across r²SCAN+rVV10's least direct gap, at Γ, is allowed: its Kane energy 2|p|²/m is 12.71 eV, as a mean over polarisations. That is summed over the 3 transitions within about 0.03 eV of the lowest.", "Up to 8 eV, the mean ε₂, smoothed by 0.1 eV, has a peak of 27 at 4.0 eV.", "Light of 589 nm lies above the direct gap, so the index there is the real part of a complex one, which we haven't tested and which can change fast with the wavelength. The index rises by 0.0603 from 656 to 486 nm, for an Abbe number of 54.1, which doesn't count, since the crystal absorbs at or near those wavelengths.", "Sunlight (AM1.5G) offers 45.5 mA/cm² above the band gap of 1.05 eV, of which a film 500 nm thick on a mirror, with no reflection at its front, absorbs 42.5. With only the radiative loss of a perfect absorber with that gap, a film's efficiency would be 29.7%.", "Spin–orbit coupling, which is left out, narrows the least direct gap by 0.23 eV, and may move the onsets by as much."]}, "run_times": {"this_property": ["HSE06 single point with band energies (3 atoms, 6×6×6 k-mesh, bands at 1 k-point): 7 s on 16 vCPUs (AMD EPYC).", "r²SCAN+rVV10 single point with independent-particle optics (3 atoms, 432 k-points, 34 bands, k·p interpolation between the k-points): 8 s on 4 vCPUs (AMD EPYC).", "r²SCAN+rVV10 single point with independent-particle optics (3 atoms, 432 k-points, 1 k-point for the optics, 6 empty bands): 4 s on 4 vCPUs (AMD EPYC).", "Together these used 2.7 vCPU-minutes."]}}